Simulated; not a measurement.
{"material": "amorphous Si₈₁H₁₉ at 2.269 g/cm³", "family": "covalent amorphous films", "design": {"base": "Si", "second": "H", "second_percent": 19, "third": null, "third_percent": 0, "fourth": null, "fourth_percent": 0, "packing": 101}, "nominal_atomic_percent": {"H": 19.0, "Si": 81.0}, "method": "One cell of this glass, which learned potentials quenched from the melt and DFT then relaxed. One cell's values scatter about the glass's. Springs hindered gas molecules from forming while it was hot, and where there is Si they also hinder any O from bonding to C or H. The density is an input. So fast a quench leaves far more dangling bonds than a real film has, and the composition may really crystallise or unmix. VASP then calculated the cells in r²SCAN+rVV10 at one k-point, without spin. A cell counts as relaxed if no force is over 0.15 eV/Å. A learned potential proposes how the ions follow a strain or a field, and directions in which it slides are pinned. That can leave one cell's modulus a fifth too high. The moduli are Voigt's averages, an upper bound. Neighbours are counted within 0.4 Å of the sum of their covalent radii but not across four-membered rings, and their means are over the atoms other than hydrogen. The mean bond length averages each kind of bond's median, and leaves out bonds to hydrogen. The formation energy is from the elements' crystals and molecules, whose runs had their own cutoff and k-meshes, with no correction. The electrons' responses are plain r²SCAN's. The spectrum is of independent electrons on a finer mesh, with the empty bands raised by HSE06's shift. The index is at 633 nm, from ε∞ in a finite field, with that spectrum's dispersion. A defect's absorption can pull a cell's index below √ε∞.", "check_against_measurements": {"summary": "Against measurements on deposited films, at their measured densities, this method's mean error, and its root-mean-square error in a change, were: Young's modulus 15% high and 31% (9 cases, and 4 with no value); index 31% high and 76% (10 cases, and 7 with no value); dielectric constant κ 4% low and 23% (13 cases, and 1 with no value). Over amorphous materials of all sorts, they were 1% high and 2% for 50 bond lengths, and 1% high and 13% for 53 coordination numbers. The index did no better than predicting no change. No formation energy or thermal conductivity was compared.", "properties": {"Young's modulus": {"bar": "missed, with an error in a change of 31%, against a bar of 22% and 143% for predicting no change", "least_change_taken_as_resolved": "37%"}, "dielectric constant κ": {"bar": "missed, with an error in a change of 23%, against a bar of 15% and 40% for predicting no change", "least_change_taken_as_resolved": "27%"}, "mean bond length": {"bar": "missed, with an error in a change of 2.7% among films, against a bar of 2% and 22% for predicting no change", "least_change_taken_as_resolved": "4%"}, "mean coordination number": {"bar": "missed, with an error in a change of 13% (15% among films), against a bar of 10% and 69% for predicting no change", "least_change_taken_as_resolved": "17%"}}, "failed": {"refractive index": "an error in a change of 76%, against a bar of 3.5% and 18% for predicting no change"}}, "atoms_in_the_cell": {"H": 22, "Si": 94}, "density_g_per_cm3": 2.269, "youngs_modulus_gpa": 89.265, "mean_coordination": 4.021, "mean_bond_length_angstrom": 2.321, "formation_energy_ev_per_atom": 0.233, "pressure_gpa": 4.722, "bulk_modulus_gpa": 70.31, "shear_modulus_gpa": 34.642, "failures": [], "structure_from_the_learned_potential": {"cubic_cell_side_angstrom": 12.49, "positions_angstrom": {"H": [[7.167, 5.322, 8.266], [5.084, 1.748, 10.218], [3.505, 5.807, 7.776], [2.803, 0.928, 10.787], [6.659, 3.343, 6.761], [6.629, 8.573, 5.307], [5.095, 7.921, 8.46], [4.752, 12.007, 9.736], [5.967, 0.358, 11.113], [1.335, 11.624, 10.389], [2.442, 1.635, 8.656], [4.734, 12.116, 7.796], [3.526, 6.265, 5.583], [4.035, 3.416, 5.506], [3.349, 7.713, 7.201], [2.909, 11.567, 6.543], [0.368, 0.695, 9.483], [11.208, 0.636, 12.336], [3.553, 1.349, 6.685], [4.588, 9.634, 6.823], [6.038, 6.392, 5.864], [2.409, 9.901, 7.409]], "Si": [[5.187, 11.998, 4.681], [4.392, 10.593, 9.971], [0.748, 3.996, 2.015], [11.843, 7.294, 2.922], [8.724, 2.458, 4.88], [8.702, 4.169, 2.377], [5.768, 2.736, 2.755], [9.753, 8.921, 5.247], [10.127, 1.921, 8.503], [8.16, 11.543, 9.267], [5.282, 4.629, 10.264], [7.713, 2.644, 11.604], [2.984, 6.651, 4.251], [9.162, 8.042, 0.067], [4.318, 7.987, 2.952], [4.099, 10.204, 3.556], [6.475, 2.107, 7.57], [7.35, 8.229, 11.07], [9.823, 5.039, 10.233], [7.361, 11.458, 4.315], [3.339, 7.281, 11.437], [9.874, 2.748, 10.67], [12.274, 5.693, 7.229], [7.012, 11.817, 11.258], [10.36, 11.226, 10.009], [4.847, 0.642, 6.734], [6.989, 6.112, 4.755], [5.627, 6.688, 11.321], [8.766, 0.29, 5.565], [4.281, 1.005, 3.193], [1.049, 11.004, 2.016], [2.651, 3.374, 4.939], [7.398, 9.819, 7.931], [5.167, 9.376, 8.16], [6.785, 1.559, 0.983], [4.904, 10.693, 1.286], [11.919, 2.424, 5.619], [2.252, 10.535, 10.803], [11.285, 9.41, 6.91], [1.054, 7.916, 4.406], [11.048, 0.236, 5.174], [6.213, 2.621, 9.808], [12.149, 7.885, 10.3], [11.676, 3.592, 3.662], [7.142, 3.912, 4.132], [7.617, 9.639, 5.65], [1.877, 8.436, 10.02], [8.256, 8.646, 2.096], [6.025, 5.869, 0.963], [2.547, 5.172, 10.984], [3.075, 1.56, 12.101], [9.232, 6.635, 5.074], [3.493, 4.786, 8.852], [11.897, 2.999, 11.869], [6.51, 7.224, 2.753], [8.294, 0.753, 7.768], [10.396, 5.53, 3.404], [5.828, 9.903, 11.68], [7.833, 4.612, 0.32], [11.93, 5.692, 9.521], [11.884, 5.109, 0.457], [2.721, 7.964, 1.062], [2.627, 10.233, 0.57], [1.075, 2.067, 0.714], [1.804, 10.119, 4.004], [11.461, 8.69, 12.368], [10.986, 0.154, 2.861], [1.041, 3.744, 6.587], [8.249, 12.279, 0.676], [9.956, 2.266, 2.875], [0.704, 0.719, 2.49], [2.21, 8.473, 7.738], [11.681, 0.206, 8.719], [10.609, 9.093, 9.106], [2.168, 1.198, 4.229], [7.299, 10.746, 2.097], [10.346, 9.075, 3.017], [10.0, 5.492, 6.865], [12.228, 11.551, 6.741], [10.033, 3.249, 6.601], [2.009, 3.049, 8.543], [10.377, 11.885, 12.299], [0.432, 7.184, 0.899], [11.316, 10.581, 1.476], [0.39, 7.799, 6.578], [3.972, 3.668, 11.987], [8.509, 5.903, 8.566], [4.671, 0.482, 0.937], [8.469, 8.145, 9.042], [4.49, 4.297, 1.635], [0.734, 3.961, 10.278], [9.711, 5.836, 12.388], [2.681, 4.723, 3.041], [1.768, 11.788, 5.63]]}}, "structure_relaxed_by_dft": {"cubic_cell_side_angstrom": 12.49, "positions_angstrom": {"H": [[7.16, 5.315, 8.205], [5.069, 1.734, 10.119], [3.435, 5.823, 7.775], [2.78, 0.895, 10.771], [6.741, 3.339, 6.729], [6.606, 8.561, 5.317], [5.102, 7.887, 8.472], [4.739, 12.014, 9.689], [6.006, 0.4, 11.101], [1.266, 11.63, 10.459], [2.489, 1.645, 8.652], [4.845, 12.064, 7.761], [3.514, 6.266, 5.63], [4.069, 3.408, 5.561], [3.322, 7.777, 7.255], [2.96, 11.524, 6.525], [0.386, 0.705, 9.488], [11.212, 0.607, 12.328], [3.542, 1.296, 6.726], [4.603, 9.622, 6.792], [6.046, 6.397, 5.917], [2.32, 9.973, 7.496]], "Si": [[5.217, 12.033, 4.665], [4.356, 10.602, 9.947], [0.754, 4.016, 2.029], [11.873, 7.303, 2.895], [8.705, 2.427, 4.896], [8.714, 4.16, 2.37], [5.775, 2.757, 2.737], [9.747, 8.918, 5.243], [10.135, 1.922, 8.503], [8.159, 11.526, 9.281], [5.308, 4.626, 10.217], [7.681, 2.653, 11.583], [2.99, 6.647, 4.285], [9.123, 8.059, 0.046], [4.332, 7.991, 2.992], [4.115, 10.212, 3.589], [6.488, 2.116, 7.539], [7.314, 8.226, 11.064], [9.813, 5.023, 10.202], [7.382, 11.456, 4.33], [3.328, 7.257, 11.434], [9.846, 2.732, 10.676], [12.29, 5.678, 7.196], [7.016, 11.824, 11.272], [10.375, 11.203, 10.006], [4.866, 0.635, 6.731], [6.97, 6.094, 4.788], [5.62, 6.655, 11.309], [8.798, 0.268, 5.595], [4.291, 1.015, 3.167], [1.06, 11.026, 2.016], [2.686, 3.359, 4.977], [7.375, 9.819, 7.936], [5.144, 9.344, 8.153], [6.796, 1.578, 0.969], [4.982, 10.708, 1.299], [11.897, 2.456, 5.615], [2.222, 10.558, 10.833], [11.274, 9.411, 6.899], [1.06, 7.925, 4.41], [11.075, 0.252, 5.166], [6.213, 2.624, 9.77], [12.12, 7.826, 10.29], [11.651, 3.581, 3.641], [7.15, 3.902, 4.131], [7.606, 9.626, 5.656], [1.842, 8.438, 10.066], [8.267, 8.602, 2.106], [6.021, 5.867, 0.968], [2.462, 5.184, 11.01], [3.086, 1.578, 12.056], [9.229, 6.625, 5.047], [3.46, 4.836, 8.886], [11.833, 2.989, 11.91], [6.511, 7.205, 2.778], [8.296, 0.742, 7.792], [10.401, 5.546, 3.37], [5.803, 9.918, 11.659], [7.841, 4.621, 0.308], [11.913, 5.655, 9.478], [11.905, 5.124, 0.459], [2.758, 7.968, 1.071], [2.649, 10.249, 0.596], [1.095, 2.103, 0.702], [1.802, 10.128, 4.006], [11.42, 8.724, 12.311], [11.038, 0.178, 2.847], [1.046, 3.711, 6.61], [8.247, 12.289, 0.699], [9.924, 2.236, 2.881], [0.756, 0.751, 2.488], [2.168, 8.526, 7.785], [11.694, 0.204, 8.726], [10.605, 9.067, 9.1], [2.195, 1.198, 4.243], [7.347, 10.718, 2.123], [10.354, 9.059, 3.014], [10.011, 5.515, 6.846], [12.25, 11.547, 6.739], [10.011, 3.262, 6.605], [2.017, 3.054, 8.602], [10.366, 11.864, 12.306], [0.478, 7.237, 0.866], [11.308, 10.59, 1.503], [0.389, 7.802, 6.587], [3.956, 3.699, 11.938], [8.495, 5.897, 8.54], [4.675, 0.494, 0.905], [8.449, 8.142, 9.036], [4.47, 4.291, 1.605], [0.673, 3.936, 10.319], [9.723, 5.852, 12.353], [2.695, 4.719, 3.068], [1.797, 11.783, 5.638]]}}, "run_times": ["melt and quenches on learned NEPs in LAMMPS, and an anneal on PET-MAD-S 1.6, 6 runs (115 to 116 atoms): 4,741 to 6,212 s each on 4 vCPUs (AMD EPYC).", "r²SCAN+rVV10 relaxation in VASP, 6 runs (115 to 116 atoms): 275 to 508 s each on 16 vCPUs (AMD EPYC).", "r²SCAN response to a field in VASP, 4 runs (115 to 116 atoms): 710 to 1,316 s each on 16 vCPUs (AMD EPYC).", "r²SCAN+rVV10 force constants in VASP, 4 runs (115 to 116 atoms): 337 to 911 s each on 16 vCPUs (AMD EPYC).", "r²SCAN+rVV10 elastic constants in VASP, 6 runs (115 to 116 atoms): 422 to 846 s each on 16 vCPUs (AMD EPYC, Intel Xeon).", "HSE06 levels in VASP, 4 runs (115 to 116 atoms): 61 to 118 s each on 16 vCPUs (AMD EPYC).", "r²SCAN optical spectrum in VASP, 4 runs (115 to 116 atoms): 270 to 364 s each on 16 vCPUs (AMD EPYC)."]}